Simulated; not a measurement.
{"formula": "CdS", "space_group": "I4/m", "property": "refractive index and optical absorption", "method": {"name": "r²SCAN+rVV10 by independent particles, moved to HSE06's gap, without excitons, local fields, phonons or spin–orbit coupling", "program": "dft", "known_error": "In our tests on 54 crystals with direct gaps over 1.2 eV, it missed the refractive index measured below the gap by 3% on average, while Abbe numbers were about a quarter too high, and absorption near the edge was often only half the measured."}, "notes": ["The onsets share the error of HSE06's gap. In our tests on 150 semiconductors to which it gave 1 to 4 eV, HSE06 missed the measured gap by 0.3 eV on average, and was up to about 1 eV too narrow in ionic ones.", "The remaining notes are on the crystal's structure and ground state.", "The gap in r²SCAN+rVV10 is typically 20 to 30% too narrow, by our tests."], "caution": "The crystal's structure or ground state is in some doubt; see the notes after the results.", "structure": {"cell": {"a": 10.696, "c": 4.172}, "sites": [["Cd", "8h", 0.1202, 0.2965, 0], ["S", "8h", 0.1102, 0.72, 0]], "relaxed_in": "r²SCAN+rVV10", "starting_structure": "a calculated one from the Alexandria database"}, "values": {"refractive_index_at_long_wavelengths": 2.14, "electronic_permittivity": 4.59, "refractive_index_at_589_nm": 2.29, "refractive_index_at_589_nm_by_polarisation": {"across c": 2.28, "along c": 2.31}, "birefringence_at_long_wavelengths": 0.008, "birefringence_at_589_nm": 0.026, "abbe_number": null, "onset_of_direct_absorption_at_1_per_μm_eV": 2.4, "onset_above_band_gap_eV": 0.09, "onset_of_direct_absorption_at_10_per_μm_eV": 3.42, "direct_absorption_at_589_nm_per_μm": 0, "efficiency_of_an_ideal_solar_cell_0.5_μm_thick_by_direct_absorption_percent": 13.5}, "measured": ["Measured on CdS (wurtzite, P63mc): electronic permittivity 5.31.", "Measured on CdS (P63mc): electronic permittivity 5.27 (298 K).", "Measured on CdS (wurtzite, P63mc): electronic permittivity 5.4.", "Measured on CdS (wurtzite, P63mc): refractive index 2.529.", "Measured on CdS (P63mc): refractive index 2.5 (at 589.3 nm, in the basal plane).", "Measured on CdS (wurtzite, P63mc): refractive index 2.32 (at 1400 nm, along c, 300 K).", "Measured on CdS (wurtzite, P63mc): refractive index 2.506 (at 589 nm, 293 K).", "Measured on CdS (hexagonal, point group 6mm, P63mc): refractive index 2.519 (single crystal, at 589 nm, along c).", "Measured on CdS (phase not stated): refractive index 2.46 (in the basal plane, hexagonal 6mm).", "Measured on CdS (hexagonal, P63mc): refractive index 2.529 (at 589 nm, along c, 298 K).", "Measured on CdS (P63mc): size of the birefringence 0.018 (single crystal, at 650 nm).", "Measured on CdS (P63mc): size of the birefringence 0.014 (single crystal, at 550 nm)."], "ground_state": {"method": "r²SCAN+rVV10", "program": "dft", "energy_above_hull_meV_per_atom": 136, "magnetic_order": "none"}, "notes_on_the_results": {"notes": ["Every transition is moved up by 0.63 eV, which makes the least direct gap 2.32 eV, as in HSE06. That is also its band gap.", "The transition across r²SCAN+rVV10's least direct gap, at Γ, is allowed: its Kane energy 2|p|²/m is 2.20 eV, as a mean over polarisations (0.00 across c and 6.6 along c).", "Some polarisation reaches 1 per μm at 2.33 eV, and at 2.69 eV all of them do, a spread of 0.36 eV. By axis, it is first reached at 2.69 eV across c and 2.33 eV along c.", "Up to 9 eV, the mean ε₂, smoothed by 0.1 eV, has peaks of 6.6 at 5.4 eV, 5.7 at 7.3 eV and 5.2 at 8.6 eV.", "The mean index rises by 0.1546 from 656 to 486 nm, for an Abbe number of 8.4, which doesn't count, since the crystal absorbs at or near those wavelengths.", "Sunlight (AM1.5G) offers 8.7 mA/cm² above the band gap of 2.32 eV, of which a film 500 nm thick on a mirror, with no reflection at its front, absorbs 7.3. With only the radiative loss of a perfect absorber with that gap, a film's efficiency would be 13.5%.", "The remaining notes are on the crystal's structure and ground state.", "The crystal lies 136 meV per atom above another structure of this formula, a measured one (COD 1011054) in space group P6_3mc."]}, "run_times": {"this_property": ["HSE06 single point with band energies (8 atoms, 81 k-points, bands at 2 k-points): 41 s on 16 vCPUs (Intel Xeon).", "r²SCAN+rVV10 single point with independent-particle optics (8 atoms, 81 k-points, 95 bands, k·p interpolation between the k-points): 34 s on 4 vCPUs (AMD EPYC).", "r²SCAN+rVV10 single point with independent-particle optics (8 atoms, 81 k-points, 1 k-point for the optics, 16 empty bands): 17 s on 4 vCPUs (AMD EPYC).", "Together these used 14 vCPU-minutes."]}}